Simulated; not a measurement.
{"formula": "Sr8CaCu4Re3O24", "space_group": "Pm-3m", "property": "a calculation that gave no result", "of": {"calculation": "the spins' linear response", "settings": {"transition": "Curie", "functional": "r2SCAN"}}, "method": {"name": "the spins' linear response, for the crystal as relaxed in r²SCAN+U (U = 3 eV on Cu)", "program": "dft"}, "notes": ["The remaining notes are on the crystal's structure and ground state.", "In our tests on ten oxides and oxychlorides of divalent Cu, the gap in r²SCAN with a U missed measured ones by 0.4 eV on average, and was from 1.0 too narrow to 0.4 too wide.", "r²SCAN+U can choose the wrong magnetic order, or give one to a crystal that really has none."], "structure": {"cell": {"a": 7.992}, "sites": [["Sr", "8g", 0.269, 0.269, 0.269], ["Ca", "1a", 0, 0, 0], ["Cu", "1b", 0.5, 0.5, 0.5], ["Cu", "3c", 0, 0.5, 0.5], ["Re", "3d", 0.5, 0, 0], ["O", "6e", 0.2706, 0, 0], ["O", "6f", 0.2456, 0.5, 0.5], ["O", "12h", 0.2349, 0.5, 0]], "relaxed_in": "r²SCAN+U (U = 3 eV on Cu)", "starting_structure": "a measured one from the Crystallography Open Database"}, "ground_state": {"method": "r²SCAN+U", "program": "dft", "energy_above_hull_meV_per_atom": 59, "magnetic_order": "ferrimagnetic"}, "notes_on_the_results": {"notes": ["The calculation in r²SCAN gave no ordering temperature. The response leaves out the U with which the crystal was relaxed. In this calculation its electrons settled in a metallic state, which is probably not their lowest, so there are no values."]}, "run_times": {"this_calculation": ["r²SCAN single point (40 atoms, 32 k-points, spin-polarised, light settings): 73 s on 4 vCPUs (Intel Xeon)."]}}